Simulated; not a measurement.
{"formula": "Tl7SbH12", "space_group": "Pm", "property": "electric field gradients and quadrupole couplings", "method": {"name": "r²SCAN", "program": "dft", "known_error": "In our tests on 74 crystals, 83 quadrupole couplings of various elements lay typically 10% from the measured ones, and within 25% four times in five, though small ones can be far off."}, "notes": ["The gradients are for atoms at rest. Vzz is the tensor's principal value of largest size. A coupling is the size of eQVzz/h, for the isotope's tabulated quadrupole moment Q (Stone, IAEA, INDC(NDS)-0833, 2021). A site's number counts its element's sites in the structure's order.", "Spin–orbit coupling is left out, which can move the gradients at and beside Tl and Sb. In our tests it moved some heavy elements' by next to nothing, and Bi's in Bi₂Se₃ by over half.", "Our tests had no ²H."], "caution": "Some of these results are doubtful; see the notes after them.", "values": {"sites": {"Tl1": {"Vzz_1e21_V_per_m2": -14.2, "asymmetry": 0.23}, "Tl2": {"Vzz_1e21_V_per_m2": 13.1, "asymmetry": 0.95}, "Tl3": {"Vzz_1e21_V_per_m2": -7.68, "asymmetry": 0.17}, "Tl4": {"Vzz_1e21_V_per_m2": 6.07, "asymmetry": 0.66}, "Tl5": {"Vzz_1e21_V_per_m2": -5.34, "asymmetry": 0.45}, "Tl6": {"Vzz_1e21_V_per_m2": 8.64, "asymmetry": 0.54}, "Tl7": {"Vzz_1e21_V_per_m2": -9.41, "asymmetry": 0.89}, "Sb": {"Vzz_1e21_V_per_m2": 4.65, "asymmetry": 0.44, "Vzz_axis": "along a", "isotope": "121Sb", "quadrupole_coupling_size_MHz": 61.0, "highest_NQR_line_MHz": 17.7}, "H1": {"Vzz_1e21_V_per_m2": 3.27, "asymmetry": 0.0, "isotope": "2H", "quadrupole_coupling_size_MHz": 0.226, "highest_NQR_line_MHz": 0.169}, "H2": {"Vzz_1e21_V_per_m2": 3.27, "asymmetry": 0.0, "isotope": "2H", "quadrupole_coupling_size_MHz": 0.226, "highest_NQR_line_MHz": 0.169}, "H3": {"Vzz_1e21_V_per_m2": 3.25, "asymmetry": 0.0, "isotope": "2H", "quadrupole_coupling_size_MHz": 0.225, "highest_NQR_line_MHz": 0.169}, "H4": {"Vzz_1e21_V_per_m2": 3.25, "asymmetry": 0.0, "isotope": "2H", "quadrupole_coupling_size_MHz": 0.224, "highest_NQR_line_MHz": 0.168}, "H5": {"Vzz_1e21_V_per_m2": 3.27, "asymmetry": 0.0, "isotope": "2H", "quadrupole_coupling_size_MHz": 0.226, "highest_NQR_line_MHz": 0.169}, "H6": {"Vzz_1e21_V_per_m2": 3.27, "asymmetry": 0.0, "isotope": "2H", "quadrupole_coupling_size_MHz": 0.226, "highest_NQR_line_MHz": 0.169}, "H7": {"Vzz_1e21_V_per_m2": 3.26, "asymmetry": 0.0, "isotope": "2H", "quadrupole_coupling_size_MHz": 0.225, "highest_NQR_line_MHz": 0.169}, "H8": {"Vzz_1e21_V_per_m2": 3.26, "asymmetry": 0.0, "isotope": "2H", "quadrupole_coupling_size_MHz": 0.225, "highest_NQR_line_MHz": 0.169}, "H9": {"Vzz_1e21_V_per_m2": 3.27, "asymmetry": 0.0, "isotope": "2H", "quadrupole_coupling_size_MHz": 0.226, "highest_NQR_line_MHz": 0.17}, "H10": {"Vzz_1e21_V_per_m2": 3.27, "asymmetry": 0.0, "isotope": "2H", "quadrupole_coupling_size_MHz": 0.226, "highest_NQR_line_MHz": 0.17}, "H11": {"Vzz_1e21_V_per_m2": 3.26, "asymmetry": 0.0, "isotope": "2H", "quadrupole_coupling_size_MHz": 0.226, "highest_NQR_line_MHz": 0.169}, "H12": {"Vzz_1e21_V_per_m2": 3.26, "asymmetry": 0.0, "isotope": "2H", "quadrupole_coupling_size_MHz": 0.225, "highest_NQR_line_MHz": 0.169}}}, "structure": {"cell": {"a": 7.962, "b": 4.322, "c": 13.309, "beta": 97.7}, "sites": [["Tl", "1a", 0, 0, 0], ["Tl", "1a", 0.1244, 0, 0.7463], ["Tl", "1a", 0.3836, 0, 0.1025], ["Tl", "1a", 0.5789, 0, 0.8655], ["Tl", "1b", 0.4094, 0.5, 0.6896], ["Tl", "1b", 0.6912, 0.5, 0.0571], ["Tl", "1b", 0.8463, 0.5, 0.7935], ["Sb", "1b", 0.2892, 0.5, 0.921], ["H", "1a", 0.2585, 0, 0.4706], ["H", "1a", 0.2801, 0, 0.4179], ["H", "1a", 0.6835, 0, 0.5107], ["H", "1a", 0.6897, 0, 0.5669], ["H", "1a", 0.7995, 0, 0.2826], ["H", "1a", 0.8721, 0, 0.324], ["H", "1b", 0.1154, 0.5, 0.2423], ["H", "1b", 0.1395, 0.5, 0.2982], ["H", "1b", 0.5379, 0.5, 0.3292], ["H", "1b", 0.5392, 0.5, 0.3852], ["H", "1b", 0.9462, 0.5, 0.464], ["H", "1b", 0.9892, 0.5, 0.5172]], "relaxed_in": "r²SCAN", "starting_structure": "a calculated one from the Alexandria database"}, "ground_state": {"method": "r²SCAN", "program": "dft", "energy_above_hull_meV_per_atom": 59, "magnetic_order": "none"}, "notes_on_the_results": {"notes": ["At Sb, a coarser mesh of k-points changes the gradient by 11%.", "By Löwdin's projections, Sb's p orbital along the axis of Vzz holds 1.07 electrons, and the two across it 1.10 each on average. These counts move charge from anions to cations, so they compare only between sites with like neighbours, and to about 0.03 electron. In our tests an imbalance of under 0.2 electron followed the gradient poorly.", "At Tl1, Tl2, Tl3, Tl4, Tl5, Tl6, Tl7, H1, H2, H3, H4, H5, H6, H7, H8, H9, H10, H11 and H12, a coarser mesh of k-points may change the gradient by up to a quarter, or by 0.04 × 10²¹ V/m² where it is small.", "We haven't compared a gradient at Tl1, Tl2, Tl3, Tl4, Tl5, Tl6 and Tl7 with measurement, so the known error doesn't cover it.", "Where the asymmetry is near 1, Vzz's sign and axis say little.", "The remaining notes are on the crystal's structure and ground state.", "The crystal's relaxation began in space group P1 with 20 atoms in the primitive cell, and ended within 0.03 Å of the higher symmetry of space group Pm."]}, "run_times": {"this_property": ["r²SCAN single point with electric field gradients, 2 runs (20 atoms): 33 s (210 k-points) and 73 s (440 k-points) on 16 vCPUs (Intel Xeon).", "r²SCAN single point (20 atoms, 210 k-points): 56 s on 16 vCPUs (Intel Xeon).", "Together these used 43 vCPU-minutes."]}}